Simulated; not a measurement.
{"formula": "Ba3In2WO9", "space_group": "P-3m1", "property": "Seebeck coefficient against doping and temperature", "of": {"carriers": "electrons"}, "method": {"name": "Boltzmann equation at a constant relaxation time, on HSE06's bands with spin–orbit coupling, as our own script fitted them to its levels and r²SCAN's", "program": "The DFT code and BoltzTraP2 26.3.1", "known_error": "In our only tests with gaps over 1 eV in r²SCAN, on three oxides and TiCoSb, whose gaps reach 2.2 eV, it fell short of all 14 measured coefficients, typically by a third."}, "notes": ["BoltzTraP2 interpolated the bands from 119 k-points that symmetry leaves distinct, and misses further points near the edges by about 2 meV.", "Each mass is that of one parabolic band with as many electrons and the same conductivity or Seebeck coefficient.", "While one sign of carrier conducts, the coefficient depends on how the relaxation time changes with energy, and not on its length. The second set of values has scattering in proportion to the density of states, which in doped crystals missed measurements by more, nearly always falling short, and sometimes had the wrong sign.", "Doping only moves the Fermi level in the static crystal's bands, which is crude at 10²¹ per cm³. Phonon drag and polarons are left out, and whether the crystal can be so doped or so heated isn't calculated.", "The remaining notes are on the crystal's structure and ground state.", "The gap in r²SCAN is typically 20 to 30% too narrow, by our tests."], "caution": "Some of these results are doubtful; see the notes after them.", "values": {"net_doping_per_cm3": [1e+18, 1e+19, 1e+20, 1e+21], "seebeck_coefficient_microvolt_per_K": {"300 K": [-760, -562, -364, -166], "600 K": [-796, -597, -398, -196], "900 K": [-810, -612, -413, -210]}, "seebeck_coefficient_with_scattering_by_density_of_states_microvolt_per_K": {"300 K": [-690, -492, -301, -144], "600 K": [-790, -592, -394, -202], "900 K": [-816, -618, -419, -220]}, "seebeck_coefficient_by_axis_microvolt_per_K": {"a": {"300 K": [-762, -563, -365, -167], "600 K": [-796, -597, -398, -196], "900 K": [-810, -611, -412, -210]}, "c": {"300 K": [-705, -507, -311, -125], "600 K": [-785, -587, -389, -196], "900 K": [-830, -632, -434, -239]}}, "conductivity_over_relaxation_time_1e18_per_ohm_m_s": {"300 K": [0.0092, 0.092, 0.91, 8.4], "600 K": [0.0065, 0.065, 0.65, 6.0], "900 K": [0.005, 0.05, 0.49, 4.6]}, "conductivity_over_relaxation_time_by_axis_1e18_per_ohm_m_s": {"a": {"300 K": [0.013, 0.13, 1.3, 12], "600 K": [0.0095, 0.095, 0.95, 8.8], "900 K": [0.0073, 0.073, 0.72, 6.8]}, "c": {"300 K": [0.00078, 0.0077, 0.074, 0.54], "600 K": [0.00041, 0.0041, 0.041, 0.36], "900 K": [0.00032, 0.0032, 0.032, 0.3]}}, "fermi_level_above_the_conduction_band_bottom_eV": {"300 K": [-0.16, -0.1, -0.04, 0.03], "600 K": [-0.38, -0.26, -0.14, -0.02], "900 K": [-0.62, -0.44, -0.26, -0.07]}, "conductivity_mass_in_electron_masses": {"300 K": [3.1, 3.1, 3.1, 3.4], "600 K": [4.3, 4.3, 4.4, 4.7], "900 K": [5.7, 5.7, 5.7, 6.1]}, "seebeck_mass_in_electron_masses": {"300 K": [7.9, 7.9, 7.8, 7.1], "600 K": [5.2, 5.2, 5.1, 4.6], "900 K": [3.9, 3.9, 3.8, 3.5]}, "highest_power_factor_over_relaxation_time_1e10_W_per_m_K2_s": {"300 K": 24, "600 K": 23, "900 K": 20}, "doping_at_that_power_factor_per_cm3": {"300 K": 8e+20, "600 K": 1e+21, "900 K": 1e+21}, "seebeck_coefficient_at_that_power_factor_microvolt_per_K": {"300 K": -186, "600 K": -199, "900 K": -210}, "gap_of_these_bands_eV": 3.77}, "structure": {"cell": {"a": 5.891, "c": 7.215}, "sites": [["Ba", "1a", 0, 0, 0], ["Ba", "2d", "1/3", "2/3", 0.3129], ["In", "2d", "1/3", "2/3", 0.8325], ["W", "1b", 0, 0, 0.5], ["O", "3e", 0.5, 0, 0], ["O", "6i", 0.1552, 0.8448, 0.6522]], "relaxed_in": "r²SCAN", "starting_structure": "a calculated one from the Materials Project"}, "ground_state": {"method": "r²SCAN", "program": "dft", "energy_above_hull_meV_per_atom": 8, "magnetic_order": "none"}, "notes_on_the_results": {"notes": ["The bands are r²SCAN's, corrected by a fit to HSE06's own levels at 36 k-points. Near the edges the fit misses a point that is left out of it by about 2 meV, on average.", "The bands have a gap of 3.77 eV, against a gap of 2.76 eV in r²SCAN with spin–orbit coupling.", "Within 0.3 eV of their bottom, the conduction bands have minima at Γ (one valley), at M (3 valleys, 0.02 eV higher) and at Γ (one valley, 0.17 eV higher). Valleys with a barrier of under 15 meV between them count as one.", "The values without an axis are for grains of all orientations side by side. It can conduct under 5% as well along c as it does at best, so the coefficient there is of little use.", "The highest power factor is sought among the dopings of 10¹⁷ to 10²¹ per cm³ that give the coefficient the carriers' own sign, and leave the Fermi level within 0.5 eV of the gap. At 900 K it is still rising at one of those limits.", "The remaining notes are on the crystal's structure and ground state.", "The crystal lies 8 meV per atom above another structure of this formula, one from the Materials Project in space group Immm."]}, "run_times": {"this_property": ["r²SCAN+SOC single point with band energies, 5 runs (15 atoms, 4×4×4 k-mesh): from 10 s (bands at 6 k-points) to 72 s (bands at 108 k-points) on 16 vCPUs (Intel Xeon), summing to 2.3 min.", "Gaussian-process model of a hybrid's correction to the bands, 3 runs: 1 s each on 4 vCPUs (Intel Xeon), summing to 3 s.", "HSE06+SOC single point with band energies, 2 runs (15 atoms, 18 k-points, light settings): 3.2 min (bands at 12 k-points) and 5.0 min (bands at 18 k-points) on 16 vCPUs (Intel Xeon).", "BoltzTraP2, band interpolation and Boltzmann transport (15 atoms, 11 bands, 119 irreducible k-points): 5 s on 4 vCPUs (Intel Xeon).", "BoltzTraP2, band interpolation and search for valleys (15 atoms, 11 bands, 119 irreducible k-points): 2 s on 4 vCPUs (Intel Xeon).", "Together these used 2.8 vCPU-hours."]}}